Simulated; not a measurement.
{"material": "Hf0.5Zr0.5O2 with Ba on 6.25% of the cation sites and compensating vacancies on 3.12% of the O sites, as a (001) film at +2% biaxial strain", "wanted": "its permittivity, stiffness and piezoelectric constants", "series": ["Hf0.5Zr0.5O2 with n Ba on cation sites and n anion vacancies, in a cell of 32 formula units, as a (001) film at +2% strain: the number n changes", "Hf0.5Zr0.5O2 with 2 X on cation sites and 2 anion vacancies, in a cell of 32 formula units, as a (001) film at +2% strain: the element X changes", "Hf0.5Zr0.5O2 with 2 Ba on cation sites and 2 anion vacancies, in a cell of 32 formula units, as a (001) film: the strain changes", "Fluorite oxides with 2 Ba on cation sites and 2 anion vacancies, in a cell of 32 formula units, as a (001) film at +2% strain: the host changes"], "method": "Plane-wave PAW DFT in our DFT code, at 0 K, in a neutral periodic cell of 32 formula units, Hf15Zr15Ba2O62, with a smooth cutoff centred at 570 eV (510 in HSE06). Structures were searched with the learned potential PET-MAD, and relaxed on the forces of r²SCAN+rVV10. The cations are in one fixed quasi-random arrangement. Vacancies and guest anions are on the lowest sites that a search of each stress-free phase found. The search for the tetragonal phase leans against forms in which Hf and Zr lose their eighth bond, so such a form can lie lower. The film is a bulk cell with no surfaces, whose plane is held at this strain from the same composition's stress-free polar phase (positive is tensile). It can stretch and shear out of that plane. The other phases are clamped to that plane, each in the lowest of the orientations that fit it best. One that wasn't found may last in an orientation that fits less well. Values in r²SCAN, PBEsol and LDA are each relaxed again in that functional, on its own lattice. Gaps are between the last filled and the first empty level on four k-points that include Γ, after a search for lower electronic states, and HSE06's are on the r²SCAN+rVV10 structures. Optical permittivities and Born charges are by perturbation theory, on k-points that our DFT code refines. The ions' harmonic response, the stiffness and the Berry phases are by finite differences on the k-point (¼, ¼, ¼).", "definitions": "Permittivities are relative and at fixed strain, stiffnesses are at fixed field, and piezoelectric constants are the proper ones. All are those of one domain, with no part from moving walls, hopping defects or a change of phase. Axes 1, 2 and 3 are x, y and z, which lie along or near each cell's a, b and c. In the polar phase a is the long axis, and c points along the polarisation as counted from the fluorite structure. The tetragonal phase has a cell like the fluorite's, and its fourfold axis is that of its largest shift, which is usually a. d33f is along the normal of the film, with the plane across it clamped. A mean is a third of the trace. Stiffnesses are the slopes of the stress in the strained state, and C13 is that of σ3. The effective polar frequency is that at which one vibration with all the Born charges' strength would give the ions' part of the permittivity. The shifts are means along axis 3, for a field or a strain along it, and linearity is tested only there. Coordinations are Hoppe's effective ones.", "known_errors": ["Mean errors of r²SCAN+rVV10 against measurements at room temperature, with marks that were set beforehand: monoclinic and polar fluorites' static permittivity, 17% on 4 values (mark 25%); bulk yttria-stabilised zirconia's static permittivity, 21% on 4 values (mark 20%) and 44% on 1 change with doping, which misses; doped tetragonal and cubic films' static permittivity, 41% on 6 values (mark 25%), which misses; yttria-stabilised zirconia's optical permittivity, 9% on 1 value (mark 10%).", "For HfO2 and its alloys alone, the sizes were off by these amounts: static permittivity −31 to +145% (8 values).", "For ZrO2 and its alloys alone, the sizes were off by these amounts: static permittivity −11 to +27% (6 values); optical permittivity +9% (1 value).", "Laboratories differ by up to about half on these permittivities. Stiffnesses, piezoelectric constants, strained films and uncompensated vacancies weren't checked against measurements.", "Against denser k-meshes, in one or two doped cells, the semilocal permittivities, stiffnesses and e33 moved by 0.2% at most, and the shears' e by under 2%, but the one k-point splits tetragonal HfO2's two equal principal values by up to 6%.", "In 16 polar cells VASP, along our DFT code's patterns of shifts, differed on average by 2.9% in the ions' part of ε33, 3.7% in e33 and 0.6% in C33.", "In 3 doped hafnias, the standard deviation between two or three quasi-random arrangements was 0 to 2% in the monoclinic phase's mean static permittivity, 1 to 5% in the polar one's, 18 to 39% in the tetragonal one's and 7 to 43% in e33.", "In 5 doped zirconias, the standard deviation between two or three quasi-random arrangements was 0 to 1% in the monoclinic phase's mean static permittivity, 1 to 10% in the polar one's, 2 to 7% in the tetragonal one's and 3 to 32% in e33."], "doubts": ["Some of these results are doubtful; see the notes after them."], "phases": {"polar orthorhombic (Pca2₁)": {"mean_static_permittivity": {"r²SCAN+rVV10": 26.4, "r²SCAN": 28.1, "PBEsol": 28.5, "LDA": 25.7}, "static_permittivity_normal_to_the_film": {"r²SCAN+rVV10": 28.3, "r²SCAN": 30.6, "PBEsol": 29.9, "LDA": 26.9}, "static_permittivity_11_22_33": {"r²SCAN+rVV10": [23.3, 27.6, 28.3], "r²SCAN": [24.0, 29.7, 30.6], "PBEsol": [25.5, 30.0, 29.9], "LDA": [23.3, 27.0, 26.9]}, "mean_optical_permittivity": {"r²SCAN+rVV10": 4.81, "r²SCAN": 4.77, "PBEsol": 5.23, "LDA": 5.25}, "e33_C_per_m2": {"r²SCAN+rVV10": -2.16, "r²SCAN": -2.19, "PBEsol": -2.19, "LDA": -2.2}, "e31_C_per_m2": {"r²SCAN+rVV10": -2.97, "r²SCAN": -3.67, "PBEsol": -2.94, "LDA": -2.15}, "e32_C_per_m2": {"r²SCAN+rVV10": -2.49, "r²SCAN": -2.79, "PBEsol": -2.54, "LDA": -2.17}, "e15_C_per_m2": {"r²SCAN+rVV10": -0.7, "r²SCAN": -0.82, "PBEsol": -0.79, "LDA": -0.52}, "e24_C_per_m2": {"r²SCAN+rVV10": 0.25, "r²SCAN": 0.11, "PBEsol": 0.24, "LDA": 0.38}, "d33f_pm_per_V": {"r²SCAN+rVV10": -7.33, "r²SCAN": -7.7, "PBEsol": -7.97, "LDA": -7.4}, "C11_C22_C33_GPa": {"r²SCAN+rVV10": [228, 298, 309], "r²SCAN": [164, 284, 306], "PBEsol": [218, 284, 294], "LDA": [286, 312, 306]}, "C23_C13_C12_GPa": {"r²SCAN+rVV10": [86, 62, 56], "r²SCAN": [80, 41, 27], "PBEsol": [81, 62, 54], "LDA": [94, 87, 88]}, "C44_C55_C66_GPa": {"r²SCAN+rVV10": [79, 60, 80], "r²SCAN": [73, 47, 66], "PBEsol": [72, 53, 71], "LDA": [81, 69, 88]}, "gap_eV": {"r²SCAN+rVV10": 4.11, "r²SCAN": 4.13, "PBEsol": 3.61, "LDA": 3.58, "HSE06": 5.18}, "lattice_constants_A": {"r²SCAN+rVV10": [5.403, 5.136, 5.065], "r²SCAN": [5.419, 5.152, 5.087], "PBEsol": [5.392, 5.134, 5.057], "LDA": [5.345, 5.092, 5.005]}, "what_explains_them_in_r²SCAN+rVV10": {"angles_deg": [90.0, 90.1, 90.0], "volume_per_cation_site_A3": 35.13, "density_g_per_cm3": 7.846, "by_element": {"Ba": {"coordination": 6.9, "bond_A": 2.629, "bader_charge_e": 1.54, "mean_born_charge_e": 2.83, "shift_against_O_pm_per_MV_per_cm": 0.56, "shift_against_O_pm_per_percent_of_strain": -2.11}, "Hf": {"coordination": 6.4, "bond_A": 2.136, "bader_charge_e": 2.72, "mean_born_charge_e": 5.22, "shift_against_O_pm_per_MV_per_cm": 1.05, "shift_against_O_pm_per_percent_of_strain": -1.44}, "Zr": {"coordination": 6.2, "bond_A": 2.145, "bader_charge_e": 2.68, "mean_born_charge_e": 5.26, "shift_against_O_pm_per_MV_per_cm": 1.1, "shift_against_O_pm_per_percent_of_strain": -1.53}, "O": {"coordination": 3.2, "bond_A": 2.141, "bader_charge_e": -1.36, "mean_born_charge_e": -2.63}}, "mean_stress_in_the_plane_GPa": 7.0, "anions'_mean_polar_shift_A": 0.265, "vacancies'_and_guest_anions'_sites": [{"what": "anion vacancy", "bonded_sites": ["Ba", "Hf", "Zr"], "nearest_dopant_A": 2.1, "nearest_vacancy_A": 7.1}, {"what": "anion vacancy", "bonded_sites": ["Ba", "Hf", "Zr"], "nearest_dopant_A": 2.1, "nearest_vacancy_A": 7.1}], "effective_polar_frequency_per_cm": 271, "ions'_part_of_the_permittivity_33": {"linear": 23.6, "between fields of ±1 MV/cm": 23.6}, "with_the_ions_clamped": {"e33_C_per_m2": 0.52, "C33_GPa": 392}, "ions'_part_of_e33_C_per_m2": {"linear": -2.68, "between strains of ±0.5%": -2.68}}}, "tetragonal (P4₂/nmc)": {"orientation": "It has its fourfold axis in the film's plane.", "mean_static_permittivity": {"r²SCAN+rVV10": 29.9, "r²SCAN": 31.2, "PBEsol": 31.6, "LDA": 28.8}, "static_permittivity_normal_to_the_film": {"r²SCAN+rVV10": 34.2, "r²SCAN": 36.9, "PBEsol": 36.7, "LDA": 32.0}, "static_permittivity's_principal_values": {"r²SCAN+rVV10": [23.2, 31.1, 35.4], "r²SCAN": [23.5, 31.9, 38.2], "PBEsol": [24.7, 32.0, 38.0], "LDA": [24.0, 29.6, 32.8]}, "mean_optical_permittivity": {"r²SCAN+rVV10": 4.77, "r²SCAN": 4.74, "PBEsol": 5.19, "LDA": 5.21}, "gap_eV": {"r²SCAN+rVV10": 4.42, "r²SCAN": 4.47, "PBEsol": 3.93, "LDA": 3.9, "HSE06": 5.56}, "lattice_constants_A": {"r²SCAN+rVV10": [5.403, 5.136, 5.067], "r²SCAN": [5.419, 5.152, 5.084], "PBEsol": [5.392, 5.134, 5.057], "LDA": [5.345, 5.092, 5.01]}, "share_of_Hf_and_Zr_with_eight_bonds_of_those_that_vacancies_allow": {"r²SCAN+rVV10": 0.27, "r²SCAN": 0.27, "PBEsol": 0.27, "LDA": 0.27}, "what_explains_them_in_r²SCAN+rVV10": {"angles_deg": [89.9, 89.8, 90.0], "volume_per_cation_site_A3": 35.15, "density_g_per_cm3": 7.844, "by_element": {"Ba": {"coordination": 7.3, "bond_A": 2.633, "bader_charge_e": 1.55, "mean_born_charge_e": 2.83, "shift_against_O_pm_per_MV_per_cm": 1.21}, "Hf": {"coordination": 6.2, "bond_A": 2.125, "bader_charge_e": 2.72, "mean_born_charge_e": 5.2, "shift_against_O_pm_per_MV_per_cm": 1.22}, "Zr": {"coordination": 6.3, "bond_A": 2.148, "bader_charge_e": 2.68, "mean_born_charge_e": 5.29, "shift_against_O_pm_per_MV_per_cm": 1.33}, "O": {"coordination": 3.1, "bond_A": 2.142, "bader_charge_e": -1.36, "mean_born_charge_e": -2.63}}, "mean_stress_in_the_plane_GPa": 5.6, "anions'_mean_tetragonal_shift_along_a_b_c_A": [0.3, 0.01, 0.05], "vacancies'_and_guest_anions'_sites": [{"what": "anion vacancy", "bonded_sites": ["Ba", "Hf", "Zr", "Zr"], "nearest_dopant_A": 2.1, "nearest_vacancy_A": 5.8}, {"what": "anion vacancy", "bonded_sites": ["Ba", "Hf", "Hf", "Zr"], "nearest_dopant_A": 2.1, "nearest_vacancy_A": 5.8}], "effective_polar_frequency_per_cm": 251, "ions'_part_of_the_permittivity_33": {"linear": 29.3, "between fields of ±1 MV/cm": 29.4}}}, "monoclinic (P2₁/c)": {"orientation": "It has its long axis (when stress-free) in the film's plane and its twofold axis in the film's plane.", "mean_static_permittivity": {"r²SCAN+rVV10": 18.7, "r²SCAN": 19.3, "PBEsol": 19.7, "LDA": 18.5}, "static_permittivity_normal_to_the_film": {"r²SCAN+rVV10": 20.6, "r²SCAN": 21.1, "PBEsol": 21.8, "LDA": 20.6}, "static_permittivity's_principal_values": {"r²SCAN+rVV10": [16.0, 19.2, 20.8], "r²SCAN": [16.6, 19.9, 21.4], "PBEsol": [16.9, 20.3, 21.9], "LDA": [15.8, 19.1, 20.7]}, "mean_optical_permittivity": {"r²SCAN+rVV10": 4.66, "r²SCAN": 4.63, "PBEsol": 5.06, "LDA": 5.07}, "gap_eV": {"r²SCAN+rVV10": 4.27, "r²SCAN": 4.3, "PBEsol": 3.75, "LDA": 3.72, "HSE06": 5.37}, "lattice_constants_A": {"r²SCAN+rVV10": [5.403, 5.136, 5.148], "r²SCAN": [5.419, 5.152, 5.167], "PBEsol": [5.392, 5.134, 5.149], "LDA": [5.345, 5.092, 5.107]}, "what_explains_them_in_r²SCAN+rVV10": {"angles_deg": [90.1, 99.1, 90.0], "volume_per_cation_site_A3": 35.26, "density_g_per_cm3": 7.818, "by_element": {"Ba": {"coordination": 5.7, "bond_A": 2.546, "bader_charge_e": 1.54, "mean_born_charge_e": 2.89, "shift_against_O_pm_per_MV_per_cm": 0.81}, "Hf": {"coordination": 6.5, "bond_A": 2.117, "bader_charge_e": 2.71, "mean_born_charge_e": 5.16, "shift_against_O_pm_per_MV_per_cm": 0.61}, "Zr": {"coordination": 6.4, "bond_A": 2.131, "bader_charge_e": 2.67, "mean_born_charge_e": 5.21, "shift_against_O_pm_per_MV_per_cm": 0.62}, "O": {"coordination": 3.2, "bond_A": 2.128, "bader_charge_e": -1.35, "mean_born_charge_e": -2.6}}, "mean_stress_in_the_plane_GPa": -1.8, "vacancies'_and_guest_anions'_sites": [{"what": "anion vacancy", "bonded_sites": ["Ba", "Hf", "Zr"], "nearest_dopant_A": 2.1, "nearest_vacancy_A": 7.5}, {"what": "anion vacancy", "bonded_sites": ["Ba", "Hf", "Zr"], "nearest_dopant_A": 2.1, "nearest_vacancy_A": 7.5}], "effective_polar_frequency_per_cm": 336, "ions'_part_of_the_permittivity_33": {"linear": 15.8, "between fields of ±1 MV/cm": 15.8}}}}, "changes": {"from": "Hf0.5Zr0.5O2 with Ba on 6.25% of the cation sites and compensating vacancies on 3.12% of the O sites, as a (001) film at 0% biaxial strain", "the polar phase's static permittivity normal to the film": {"r²SCAN+rVV10": 2.4, "r²SCAN": 3.8, "PBEsol": 3.0, "LDA": 1.6, "methods_agree_on_the_sign": "yes"}, "the polar phase's e33, in C/m²": {"r²SCAN+rVV10": -0.59, "r²SCAN": -0.79, "PBEsol": -0.68, "LDA": -0.43, "methods_agree_on_the_sign": "yes"}, "the polar phase's d33 with its plane clamped, in pm/V": {"r²SCAN+rVV10": -2.53, "r²SCAN": -3.42, "PBEsol": -3.16, "LDA": -1.95, "methods_agree_on_the_sign": "yes"}, "the tetragonal phase's static permittivity normal to the film, with its fourfold axis in the film's plane": {"r²SCAN+rVV10": 3.3, "r²SCAN": 4.6, "PBEsol": 4.6, "LDA": 1.8, "methods_agree_on_the_sign": "yes", "note": "In at least one method the other case's tetragonal cell is far from its pure phase."}}, "r²SCAN+rVV10_structure_of_the_polar_phase": {"cell_A": [[10.806, 0.0, 0.0], [0.0, 10.272, 0.0], [-0.018, -0.002, 10.129]], "fractional_positions": {"Ba": "0.0103 0.0283 0.0133; 0.7429 0.5243 0.7640", "Hf": "0.9811 0.9881 0.4993; 0.0230 0.7483 0.2454; 0.9783 0.4956 0.5019; 0.0089 0.2593 0.7414; 0.7337 0.7607 0.4920; 0.7292 0.2569 0.5035; 0.5009 0.7640 0.7378; 0.5157 0.7526 0.2472; 0.4902 0.4899 0.0034; 0.4846 0.4860 0.5015; 0.5121 0.2514 0.7461; 0.2659 0.9875 0.2510; 0.2418 0.7506 0.9978; 0.2307 0.7558 0.4987; 0.2531 0.2633 0.9870", "Zr": "0.0194 0.7556 0.7518; 0.9901 0.4796 0.9981; 0.0083 0.2683 0.2726; 0.7706 0.9850 0.7441; 0.7621 0.9959 0.2564; 0.7477 0.7658 0.0225; 0.7654 0.4908 0.2479; 0.7299 0.2509 0.9960; 0.4900 0.9835 0.9945; 0.4805 0.9907 0.4964; 0.5146 0.2554 0.2501; 0.2581 0.9882 0.7536; 0.2610 0.4872 0.7397; 0.2674 0.4896 0.2485; 0.2326 0.2507 0.4969", "O": "0.8513 0.8344 0.8661; 0.8885 0.8517 0.6222; 0.8594 0.8624 0.3786; 0.8838 0.8405 0.1365; 0.9608 0.5882 0.8291; 0.8268 0.6019 0.5434; 0.9375 0.5837 0.3115; 0.8160 0.5809 0.0567; 0.8802 0.3262 0.8868; 0.8857 0.3545 0.6204; 0.8594 0.3565 0.3793; 0.8913 0.3528 0.1336; 0.9290 0.0846 0.7800; 0.8092 0.0831 0.5539; 0.9352 0.0899 0.3117; 0.7962 0.0924 0.0817; 0.6101 0.8585 0.8785; 0.6322 0.8838 0.6271; 0.6058 0.8866 0.3758; 0.6366 0.8926 0.1303; 0.5759 0.6485 0.5797; 0.6852 0.6611 0.3145; 0.5767 0.6510 0.0762; 0.5975 0.3651 0.8863; 0.6197 0.3765 0.6201; 0.6137 0.3936 0.3742; 0.6386 0.3863 0.1263; 0.6730 0.1385 0.8254; 0.5651 0.1464 0.5747; 0.6758 0.1579 0.3277; 0.5528 0.1500 0.0775; 0.3652 0.8552 0.8718; 0.3787 0.8579 0.6208; 0.3591 0.8519 0.3722; 0.3953 0.8579 0.1215; 0.4715 0.5938 0.8276; 0.3271 0.5954 0.5745; 0.4342 0.5876 0.3214; 0.3255 0.5865 0.0728; 0.3650 0.3660 0.8677; 0.3821 0.3524 0.6211; 0.3618 0.3565 0.3719; 0.3889 0.3540 0.1203; 0.4216 0.0936 0.8286; 0.3132 0.0904 0.5755; 0.4261 0.0908 0.3238; 0.2907 0.0879 0.0723; 0.1261 0.8742 0.8722; 0.1343 0.8926 0.6220; 0.1080 0.8848 0.3765; 0.1549 0.8649 0.1370; 0.2028 0.6511 0.8224; 0.0762 0.6508 0.5765; 0.1861 0.6498 0.3288; 0.0814 0.6366 0.0800; 0.1223 0.3865 0.8750; 0.1351 0.3863 0.6245; 0.1136 0.3965 0.3778; 0.1359 0.3493 0.1234; 0.1707 0.1501 0.8331; 0.0638 0.1594 0.5589; 0.1764 0.1511 0.3181"}}, "notes_on_the_results": {"doubts": ["In every method the tetragonal cell has distorted with the cell's own period, and only 27% of the Hf and Zr that could have eight bonds keep them. That can halve its permittivity."]}, "run_times": ["one phase's search with PET-MAD, and its r²SCAN+rVV10 relaxations in our DFT code, 3 runs (94 atoms): 1,556 to 2,038 s each on 4 vCPUs (AMD EPYC).", "one phase's search with PET-MAD, and its r²SCAN+rVV10 relaxations in our DFT code, 3 runs (94 atoms): 1,509 to 3,041 s each on 8 vCPUs (AMD EPYC).", "one phase's r²SCAN+rVV10 relaxations in our DFT code as a clamped film, with starts and steps from PET-MAD, 3 runs (94 atoms): 141 to 659 s each on 8 vCPUs (AMD EPYC, Intel Xeon).", "r²SCAN+rVV10 relaxations and responses to fields and strains, for 3 phases, in our DFT code (94 atoms): 4,243 s on 16 vCPUs (Intel Xeon).", "the phases relaxed again in r²SCAN, in our DFT code, with steps from PET-MAD (94 atoms): 272 s on 8 vCPUs (AMD EPYC).", "r²SCAN relaxations and responses to fields and strains, for 3 phases, in our DFT code (94 atoms): 4,528 s on 16 vCPUs (Intel Xeon).", "the phases relaxed again in PBEsol, in our DFT code, with steps from PET-MAD (94 atoms): 234 s on 8 vCPUs (AMD EPYC).", "PBEsol relaxations and responses to fields and strains, for 3 phases, in our DFT code (94 atoms): 1,501 s on 16 vCPUs (Intel Xeon).", "the phases relaxed again in LDA, in our DFT code, with steps from PET-MAD (94 atoms): 277 s on 8 vCPUs (AMD EPYC).", "LDA relaxations and responses to fields and strains, for 3 phases, in our DFT code (94 atoms): 831 s on 16 vCPUs (AMD EPYC).", "HSE06 single points in our DFT code, with a search for lower electronic states (94 atoms): 29 s on one H100."]}